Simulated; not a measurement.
{"formula": "Rb2La2PuO6", "space_group": "C2/m", "property": "relaxed structure and formation energy", "method": {"name": "r²SCAN+U (U = 1 eV on Pu)", "program": "dft", "known_error": "On 18 oxides and halides of Np and Pu in our tests, each left out of the fit of its elements' energies, it missed measured formation enthalpies by 0.04 eV per atom on average, but, partly against estimated enthalpies, it put some halides 0.05 to 0.27 too low."}, "notes": ["A learned potential took the relaxation's first steps, and DFT finished it. No distortion of lower symmetry was looked for, except any that an order of spins or orbitals brings, so the crystal may be unstable against one.", "The values with spin–orbit coupling rest on a further run, with no atom moved and the spins started along c. All the others leave it out.", "The hull is built from a list of measured and predicted phases of these elements, in the same method. Most of those were relaxed by a learned potential and then loosely by DFT, which in a few left the potential's cell as it was.", "The energies of the metals with a U, and of O₂, F₂ and Cl₂, each have a shift that is fitted to measured formation enthalpies.", "The density takes Pu's mass number as 244.", "A label such as O1 counts that element's sites, in the structure's order.", "The formation energy is relative to bcc Rb, double hcp La, Pu's fitted energy and O₂'s fitted energy.", "Our list of phases has no other structure of this formula, so none was compared.", "The moments on plutonium are the spins alone, without the orbital moment, which opposes the spin and is usually as large or larger. The real moments on plutonium, and their order, may be quite different, or they may vanish.", "Plutonium has no stable isotope, so this crystal is radioactive.", "The formation energy isn't corrected for spin–orbit coupling.", "In our tests on NpO₂ and PuO₂, the gap in r²SCAN+U was 0.9 to 1.4 eV too narrow (against the measured gaps in McCleskey et al., J. Appl. Phys. 113, 013515, 2013).", "With spin–orbit coupling a gap in r²SCAN+U is usually too narrow, so it needn't be nearer the real one than the gap without.", "r²SCAN+U can choose the wrong magnetic order, or give one to a crystal that really has none."], "caution": "Some of these results are doubtful; see the notes after them.", "structure": {"cell": {"a": 6.367, "b": 10.936, "c": 6.911, "beta": 107.14}, "sites": [["Rb", "4g", 0, 0.1665, 0], ["La", "4h", 0, 0.3341, 0.5], ["Pu", "2c", 0, 0, 0.5], ["O", "4i", 0.2454, 0, 0.3313], ["O", "8j", 0.2063, 0.1619, 0.6666]], "relaxed_in": "r²SCAN+U (U = 1 eV on Pu)", "before_relaxation": {"source": "a calculated one from the Alexandria database", "space_group": "C2/m", "cell": {"a": 6.371, "b": 10.942, "c": 6.978, "beta": 106.58}, "sites": [["Rb", "4g", 0, 0.1649, 0], ["La", "4h", 0, 0.3344, 0.5], ["Pu", "2c", 0, 0, 0.5], ["O", "4i", 0.2468, 0, 0.3324], ["O", "8j", 0.2045, 0.1604, 0.6648]]}}, "values": {"formation_energy_eV_per_atom": -3.046, "energy_above_hull_meV_per_atom": 49, "band_gap_eV": 1.93, "gap_is_direct": true, "least_direct_gap_eV": 1.93, "density_g_per_cm3": 5.7, "volume_Å3_per_atom": 20.9, "magnetic_order": "ferromagnetic", "kind_of_order_is_decided_in_this_method": false, "net_moment_μB_per_formula_unit": 4.0, "band_gap_with_spin_orbit_eV": 1.76, "dimensions_of_bonding": 3, "is_polar": false, "nearest_neighbours_Å": {"Pu–O": 2.21, "La–O": 2.39, "Rb–O": 2.97}, "neighbours": {"Rb": "6 O (2 at 2.97, 2 at 2.98 and 2 at 3.13 Å)", "La": "6 O (2 at 2.39, 2 at 2.47 and 2 at 2.48 Å) [LaO₆ octahedron, angles 74 to 104°]", "Pu": "6 O (2 at 2.21 and 4 at 2.30 Å) [PuO₆ octahedron, angles 79 to 101°]", "O1": "1 Pu at 2.21 Å, 2 La at 2.48 Å and 2 Rb at 2.98 Å", "O2": "1 Pu at 2.30 Å, 2 La at 2.39 and 2.47 Å and 2 Rb at 2.97 and 3.13 Å"}, "shortest_distances_of_other_pairs_Å": {"La–La": 3.63, "Rb–Rb": 3.64, "La–Pu": 3.65, "Rb–Pu": 3.91, "Rb–La": 3.91}, "lowest_mixture_of_other_formulas": [{"formula": "RbLaO2", "space_group": "R-3m", "share_of_atoms": 0.727, "formation_energy_eV_per_atom": -2.901, "structure_is_from": "the Materials Project"}, {"formula": "PuO2", "space_group": "Fm-3m", "share_of_atoms": 0.273, "formation_energy_eV_per_atom": -3.613, "structure_is_from": "the Materials Project"}], "energy_above_that_mixture_meV_per_atom": 49}, "notes_on_the_results": {"notes": ["The lowest orders that were compared lie within 1 meV per magnetic atom of each other, so in this method the crystal would order only below about 10 K, if at all, unless other pairs of spins couple more strongly.", "Through its 6 O, La shares edges with 3 La and 3 Pu. Through its 6 O, Pu shares edges with 6 La. That count leaves out Rb.", "The magnetic order is undecided, since the lowest states are too close to rank with confidence.", "Occupations of the f shells' natural orbitals, out of 1 for each spin, with U = 1 eV on Pu: Pu, majority 0.99 × 4, 0.19, 0.14, 0.13 and minority 0.14, 0.10, 0.09, 0.05, 0.04, 0.03, 0.00. These 5f orbitals are found without spin–orbit coupling, which would mix them, so the real states are combinations of them.", "The electrons with a U may settle in several states, and this is the lowest that a search found in this cell.", "The band gap is direct, at the zone-boundary point k = (0, 1, 0). Both edges of the gap belong to the majority spin. Here k is in the reciprocal axes of the conventional cell."]}, "run_times": {"relaxation_and_ground_state": ["The learned potential PET-OMat, first guess at the structure, which DFT may not use (11 atoms): 8 s on 4 vCPUs (Intel Xeon).", "r²SCAN+U single point, 9 runs (spin-polarised): from 18 s (11 atoms, 3×3×3 k-mesh, light settings) to 83 s (22 atoms, 24 k-points, light settings) on 4 vCPUs (Intel Xeon), summing to 6.3 min.", "r²SCAN+U single point, 7 runs (spin-polarised): from 26 s (22 atoms, 24 k-points, light settings) to 68 s (22 atoms, 96 k-points) on 16 vCPUs (Intel Xeon), summing to 4.4 min.", "r²SCAN+U search for the lowest filling of the orbitals, 2 runs (11 atoms, 18 k-points, spin-polarised, light settings): 20 to 69 s each on 4 vCPUs (Intel Xeon).", "r²SCAN+U relaxation (11 atoms, 45 k-points, spin-polarised, 8 steps): 1.9 min on 16 vCPUs (Intel Xeon).", "r²SCAN+U single point with band energies, 2 runs (11 atoms, 192 k-points, spin-polarised): 48 s (bands at 5 k-points) and 73 s (bands at 97 k-points) on 16 vCPUs (Intel Xeon).", "r²SCAN+U single point with band energies (11 atoms, 24 k-points, bands at 12 k-points, spin-polarised): 36 s on 4 vCPUs (Intel Xeon).", "r²SCAN+U+SOC single point with band energies, 2 runs (11 atoms, 24 k-points): 68 s (bands at 12 k-points) and 2.6 min (with a search for the band edges over many further k-points) on 16 vCPUs (Intel Xeon).", "Together these used 3.8 vCPU-hours."]}}